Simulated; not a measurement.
{"formula": "RbPbLaBr6", "space_group": "P-31c", "property": "refractive index and optical absorption", "method": {"name": "r²SCAN with spin–orbit coupling, by independent particles, with the shift that would give HSE06's gap without the coupling, and without excitons, local fields or phonons", "program": "dft", "known_error": "In our tests it missed 15 measured gaps of compounds of Tl, Pb or Bi by 0.4 eV on average, mostly too low, and eight refractive indices were 4% too high."}, "notes": ["Each transition is smeared by 0.1 eV, which limits how well an onset is placed.", "r²SCAN misplaces the f levels of La, so the transitions from or to them are unreliable.", "In our tests on five halides of Tl or Pb, HSE06's gap with the coupling was 0.4 to 1.0 eV narrower than the measured one.", "The remaining notes are on the crystal's structure and ground state.", "Without spin–orbit coupling, the gap in r²SCAN+rVV10 of a halide of Tl or Pb is typically about 10% too narrow.", "With spin–orbit coupling a gap in r²SCAN+rVV10 is usually too narrow, so it needn't be nearer the real one than the gap without."], "structure": {"cell": {"a": 7.771, "c": 13.862}, "sites": [["Rb", "2b", 0, 0, 0], ["Pb", "2c", "1/3", "2/3", 0.25], ["La", "2d", "2/3", "1/3", 0.25], ["Br", "12i", 0.0072, 0.3747, 0.628]], "relaxed_in": "r²SCAN+rVV10", "starting_structure": "a calculated one from the Alexandria database"}, "values": {"refractive_index_at_long_wavelengths": 1.82, "electronic_permittivity": 3.32, "refractive_index_at_589_nm": 1.87, "refractive_index_at_589_nm_by_polarisation": {"across c": 1.89, "along c": 1.84}, "birefringence_at_long_wavelengths": 0.038, "birefringence_at_589_nm": 0.045, "abbe_number": 23, "onset_of_direct_absorption_at_1_per_μm_eV": 4.72, "onset_above_band_gap_eV": 0.01, "onset_of_direct_absorption_at_10_per_μm_eV": 4.72, "direct_absorption_at_589_nm_per_μm": 0, "efficiency_of_an_ideal_solar_cell_0.5_μm_thick_by_direct_absorption_percent": 0.0}, "ground_state": {"method": "r²SCAN+rVV10", "program": "dft", "energy_above_hull_meV_per_atom": 74, "magnetic_order": "none"}, "notes_on_the_results": {"notes": ["Every transition is moved up by 1.03 eV, which without the coupling would make the least direct gap 5.12 eV, as in HSE06. The coupling narrows r²SCAN's least direct gap by 0.40 eV, to 3.70 eV, which the shift makes 4.72 eV. It narrows r²SCAN's band gap by 0.40 eV, and the same change turns the 5.11 eV in HSE06 into 4.71 eV.", "Up to 12 eV, the mean ε₂, smoothed by 0.1 eV, has 5 peaks, of which the lowest in energy and the most prominent are 3.2 at 4.9 eV, 4.3 at 5.9 eV, 5.1 at 7.3 eV and 3.7 at 8.8 eV.", "Without the coupling, by the same functional and shift, absorption would reach 1 per μm at 5.12 eV, which is 0.01 eV above its band gap of 5.11 eV; the index at 589 nm would be 1.85; the Abbe number would be 26.0; a film's efficiency would be 0.0%.", "HSE06's own gap with the coupling is 4.23 eV, where this spectrum takes 4.71."]}, "run_times": {"this_property": ["r²SCAN single point, 2 runs (18 atoms): 18 s (18 k-points) and 32 s (75 k-points) on 4 vCPUs (Intel Xeon).", "r²SCAN single point with band energies, 2 runs (18 atoms, 18 k-points): 7 s (bands at 30 k-points) and 23 s (bands at 35 k-points) on 16 vCPUs.", "HSE06 single point with band energies (18 atoms, 12 k-points, bands at 4 k-points): 28 s on 16 vCPUs (AMD EPYC).", "r²SCAN+SOC single point with band energies (18 atoms, 18 k-points, with a search for the band edges over many further k-points): 16 s on 16 vCPUs (AMD EPYC).", "r²SCAN+SOC single point with independent-particle optics (18 atoms, 32 k-points, 864-point k-mesh for the optics, 442 bands): 9.2 min on 16 vCPUs (AMD EPYC).", "r²SCAN single point with independent-particle optics (18 atoms, 32 k-points, 864-point k-mesh for the optics, 221 bands): 48 s on 16 vCPUs (AMD EPYC).", "r²SCAN single point with independent-particle optics (18 atoms, 32 k-points, 221 bands, k·p interpolation between the k-points): 3.3 min on 4 vCPUs (Intel Xeon).", "Together these used 3.3 vCPU-hours."]}}